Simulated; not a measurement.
{"formula": "Sc4GaTe3", "space_group": "P2/c", "property": "Bader charges", "method": {"name": "r²SCAN, with Bader's analysis of the density", "program": "our DFT code", "known_error": "In our tests on over 100 crystals, our DFT code's and VASP's mean charges of an element differed by 0.01 e in the median, and by about 0.3 e at most, in perchlorates, where our DFT code's match a calculation with all the electrons."}, "notes": ["Sites are numbered by element in the order of the structure's list, and are given only where an element's atoms differ by 0.05 e or more.", "A Bader charge is not an oxidation state: in a salt it's usually smaller, and in an alloy it also counts how the atoms share the space.", "Our own script averages the atoms' charges, and gives any maximum of the density on a bond between two like atoms of a non-metal or metalloid to those atoms.", "Electrons between the atoms, as in an electride, count as an atom's unless the density has a maximum there.", "The values leave out spin–orbit coupling."], "values": {"mean_charges_e": {"Sc": 1.54, "Ga": -2.02, "Te": -1.38}, "charges_of_unlike_sites_e": {"Te1": -1.41, "Te2": -1.34, "Te3": -1.4}, "mean_basin_volumes_Å3": {"Sc": 12.6, "Ga": 32.7, "Te": 38.2}}, "structure": {"cell": {"a": 7.154, "b": 8.25, "c": 7.089, "beta": 109.28}, "sites": [["Sc", "4g", 0.224, 0.1134, 0.0022], ["Sc", "4g", 0.231, 0.3491, 0.4777], ["Ga", "2e", 0, 0.1197, 0.25], ["Te", "2e", 0, 0.6211, 0.25], ["Te", "2f", 0.5, 0.38, 0.25], ["Te", "2f", 0.5, 0.8759, 0.25]], "relaxed_in": "r²SCAN", "starting_structure": "a calculated one from the Alexandria database"}, "ground_state": {"method": "r²SCAN", "program": "our DFT code", "energy_above_hull_meV_per_atom": 29, "magnetic_order": "none"}, "run_times": {"this_property": ["Our DFT code, r²SCAN single point with Bader charges (16 atoms, 210 k-points): 24 s on 16 vCPUs (AMD EPYC)."]}}